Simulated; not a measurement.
{"formula": "Ce7Ni3", "space_group": "P6_3mc", "property": "relaxed structure and ground state", "method": {"name": "r²SCAN+D3", "program": "dft", "in_general": "The crystal is relaxed with density functional theory in a plane-wave PAW code, using r²SCAN+D3, with spin. That is r²SCAN, a meta-GGA functional, with the D3(BJ) correction for dispersion forces. DFT starts from a learned potential's guess (PET-MAD or PET-OMat) where that lies near the starting structure, and from the starting structure too where the guess goes far. A few collinear magnetic orders are tried wherever a moment survives, and the relaxation keeps the starting symmetry unless such an order lowers it. All this is at 0 K, for perfectly ordered crystals, without zero-point energy, spin–orbit coupling or a Hubbard U. D3 adds an attraction between pairs of atoms, whose strength goes by their elements and their numbers of neighbours. It is used with Becke–Johnson damping and without its three-body term. D4 has one, but its pair terms differ too, since they depend on charges and have other fitted numbers. In the binding between layers, chains or molecules, that difference outweighed the triples in about half of 38 crystals that we compared. For some elements the pairs' strength can change abruptly with the number of neighbours, which put steps of up to 75 meV per atom in the energies of their measured crystals as we scaled the cells. Such steps turned up with Cr, Mn, Fe, Co, Ni, Ge, Mo, Tc, Ru, Pd, In, Sn, W, Re, Tl and Pb, though seldom with some of them."}, "notes": ["r²SCAN leaves the 4f electron of trivalent Ce at the Fermi level, which can make an insulator a metal. A partly filled 4f shell has several states in r²SCAN, and a calculation can end in one that is up to 0.1 eV per atom above the lowest.", "The dispersion term of r²SCAN+D3 can change abruptly with an atom's number of neighbours. As we scaled measured crystals' cells, this put steps of up to 15 meV per atom in the energies of some with Ni. We didn't check this crystal or its elements' references for such a step. One could make its cell and energy wrong."], "structure": {"cell": {"a": 9.354, "c": 5.925}, "sites": [["Ce", "2b", "1/3", "2/3", 0], ["Ce", "6c", 0.1302, 0.8698, 0.1724], ["Ce", "6c", 0.4589, 0.5411, 0.4395], ["Ni", "6c", 0.1859, 0.8141, 0.7122]], "relaxed_in": "r²SCAN+D3", "starting_structure": "a measured one from the Crystallography Open Database", "before_relaxation": {"space_group": "P6_3mc", "cell": {"a": 9.92, "c": 6.33}, "sites": [["Ce", "2b", "1/3", "2/3", 0], ["Ce", "6c", 0.125, 0.875, 0.2112], ["Ce", "6c", 0.4609, 0.5391, 0.5123], ["Ni", "6c", 0.1882, 0.8118, 0.7608]]}}, "values": {"volume_Å3_per_atom": 22.45, "density_g_per_cm3": 8.56, "formation_energy_eV_per_atom": -0.096, "band_gap_eV": 0.0, "magnetic_order": "antiferromagnetic", "net_spin_moment_μB_per_formula_unit": 0.0, "largest_atomic_spin_moment_μB": 0.43}, "measured": ["Measured at an unlisted temperature: a = 9.920 Å and c = 6.330 Å (Roof et al., Acta Crystallographica 14, 1084, 1961; COD 2310310). The relaxed volume is 16.8% smaller. In the measured cell, the relaxed fractional coordinates put the farthest atom 0.30 Å from its measured place."], "notes_on_the_results": {"notes": ["Relaxed Ce₇Ni₃: space group P6_3mc, 20 atoms in the primitive cell, 22.45 Å³ per atom, 8.56 g/cm³", "Neighbours: Ce1 has 3 Ni at 2.93 Å and 9 Ce (3 at 3.30, 3 at 3.39 and 3 at 3.45 Å). Ce2 has 4 Ni (2 at 2.69, 1 at 2.87 and 1 at 3.32 Å) and 11 Ce at 3.28 to 3.65 Å. Ce3 has 4 Ni (2 at 2.76 and 2 at 3.29 Å, the nearest two 97° apart) and 10 Ce at 3.25 to 3.60 Å. Ni has 9 Ce (6 at 2.69 to 2.93 and 3 at 3.29 to 3.32 Å).", "DFT ends in this structure both from the starting structure and from a learned potential's guess.", "Formation energy: −0.096 eV per atom, from fcc Ce (space group Fm-3m) and ferromagnetic fcc Ni (space group Fm-3m).", "Magnetism: undecided, since the lowest states are too close to rank with confidence. One has a net moment of 2.4 μB per formula unit, and the results here are for another, which is antiferromagnetic, with no net moment. Spins are opposed in half of the Ce3–Ce3 pairs at 3.25 Å and in half of the Ce2–Ce3 pairs at 3.28 Å. The moments within atomic spheres, whose radii are about 0.4 of each atom's shortest bond and so grow with it, are Ce1 ±0.22 and ±0.05; Ce2 ±0.37 and ±0.25; Ce3 ±0.43 and ±0.38; Ni ±0.03 μB. DFT often gives a metal weak moments that the real one lacks, so these may not be real.", "This is the lowest state found from 11 collinear starts. On the structure relaxed from parallel spins, rougher runs with fewer k-points give the states these energies in meV per magnetic atom, by the share of pairs that are opposed: this order (half of Ce3–Ce3 at 3.25 Å and half of Ce2–Ce3 at 3.28 Å), 0.0; parallel, 0; half of Ce3–Ce3 at 3.25 Å and none of Ce2–Ce3 at 3.28 Å, +0.5; all of Ce3–Ce3 at 3.25 Å and all of Ce2–Ce3 at 3.28 Å, +0.9. With the full k-points, and relaxed only where that promised a gain, this state lies 0.2 meV per magnetic atom below parallel spins. Relaxing this order promised next to no gain, so its structure is the one to which the parallel start relaxed. The list leaves out further states, from +2.4 up. The atoms that count as magnetic here are 93% of the Ce.", "Band gap (r²SCAN+D3): none, so it is a metal. The density of states at the Fermi level, averaged over about 0.1 eV, is 1.94 per eV per atom."]}, "run_times": {"this_calculation": ["r²SCAN+D3 single point, with its SCF unconverged, 2 runs (20 atoms, 36 k-points, spin-polarised): 12 to 13 min each on 4 vCPUs (AMD EPYC).", "r²SCAN+D3 single point, with its SCF unconverged (40 atoms, 135 k-points, spin-polarised): 55 min on 16 vCPUs (Intel Xeon).", "r²SCAN+D3 single point, 12 runs (spin-polarised): from 1.7 min to 19 min (both of those: 20 atoms, 96 k-points, light settings) on 16 vCPUs, summing to 2.0 h.", "r²SCAN+D3 single point (20 atoms, 96 k-points, light settings): 2.8 min on 4 vCPUs (AMD EPYC).", "r²SCAN+D3 single point, 3 runs (spin-polarised): from 9.5 min (20 atoms, 96 k-points, light settings) to 54 min (40 atoms, 135 k-points) on 32 vCPUs (AMD EPYC), summing to 98 min.", "r²SCAN+D3 relaxation, 5 runs (20 atoms, spin-polarised): from 4.4 min (45 k-points, 2 steps) to 37 min (45 k-points, 9 steps) on 16 vCPUs, summing to 1.9 h.", "r²SCAN+D3 relaxation, with its SCF unconverged, 2 runs (20 atoms, 45 k-points, spin-polarised): 2.6 to 5.4 min each on 16 vCPUs (AMD EPYC).", "r²SCAN+D3 single point with band energies (40 atoms, 135 k-points, bands at 66 k-points, spin-polarised): 70 min on 16 vCPUs (Intel Xeon).", "s-dftd3, D3 dispersion energies at several volumes (20 atoms): 2 s on 4 vCPUs (AMD EPYC).", "Together these used 151 vCPU-hours."]}}